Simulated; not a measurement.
{"formula": "KZn2UCl8", "space_group": "R-3", "property": "effective masses", "method": {"name": "r²SCAN+U without spin–orbit coupling or phonons, as the bare bands' conductivity masses, averaged over each edge's carriers at 300 K", "program": "The DFT code and BoltzTraP2 26.3.1"}, "notes": ["A carrier's mass is the harmonic mean over directions.", "The distance to the next band is the least at one k-point, among the states within 0.1 eV of the edge.", "A density-of-states mass is that of one band with both spins which would hold as many carriers.", "The moments are held in their order, which a real crystal may have lost at 300 K. Another order, even of nearly the same energy, can halve or double a heavy mass.", "Values are capped at 50 mₑ. A heavier mass is only rough, and the interpolation's noise can make it far too light.", "These masses can depend strongly on the U, and with the same U two codes differed by a quarter in one of our tests. Real carriers in such a crystal may hop as small polarons, which are left out.", "In reality an actinide's 5f bands are much changed by spin–orbit coupling and by correlation, which are left out, so the figures for any edge that is made of them are only a rough guide.", "Coordinates of k are in the reciprocal axes of the conventional cell.", "The remaining notes are on the crystal's structure and ground state.", "The ground state's moments on uranium are the spins alone, without the orbital moments that spin–orbit coupling brings. The real moments on uranium, and their order, may be quite different, or they may vanish.", "In our tests on UO₂, CeO₂ and CeF₃, the gap in r²SCAN+U was about 1 to 3 eV too narrow (against the measured gaps in Chen and Kaltsoyannis, J. Phys. Chem. C 126, 11426, 2022; Lukens et al., Chemical Science, 2023; and Itoh et al., Journal of Luminescence, 2009).", "With spin–orbit coupling a gap in r²SCAN+U is usually too narrow, so it needn't be nearer the real one than the gap without.", "r²SCAN+U can choose the wrong magnetic order, or give one to a crystal that really has none."], "caution": "Some of these results are doubtful; see the notes after them.", "values": {"electron_mass_mₑ": 2.4, "electron_masses_by_direction_mₑ": {"in the ab plane": 1.7, "along c": 13}, "electron_density_of_states_mass_mₑ": 3.5, "effective_density_of_conduction_states_at_300_K_per_cm3": 1.7e+20, "conduction_bottom_at": "zone-boundary point k = (0, 0.5, 1)", "distance_to_the_next_conduction_band_of_its_spin_eV": 0.03, "distance_to_the_conduction_bottom_of_the_other_spin_eV": 0.41, "hole_mass_mₑ": "over 50", "hole_masses_by_direction_mₑ": {"in the ab plane": "over 50", "along c": "over 50"}, "hole_density_of_states_mass_mₑ": 29, "effective_density_of_valence_states_at_300_K_per_cm3": 3.9e+21, "valence_top_at": "zone-boundary point k = (0.5, 0, 0.5)", "distance_to_the_next_valence_band_of_its_spin_eV": 0.0, "distance_to_the_valence_top_of_the_other_spin_eV": 1.95}, "structure": {"cell": {"a": 6.452, "c": 28.041}, "sites": [["K", "3a", 0, 0, 0], ["Zn", "6c", 0, 0, 0.2556], ["U", "3b", 0, 0, 0.5], ["Cl", "6c", 0, 0, 0.3333], ["Cl", "18f", 0.007, 0.3535, 0.5581]], "relaxed_in": "r²SCAN+U (U = 1 eV on uranium)", "starting_structure": "a calculated one from the Alexandria database"}, "ground_state": {"method": "r²SCAN+U", "program": "dft", "energy_above_hull_meV_per_atom": 59, "magnetic_order": "ferromagnetic", "kind_of_order_is_decided_in_this_method": false}, "notes_on_the_results": {"notes": ["The valence band comes within 0.02 eV of its top at the zone-boundary point k = (0, 0.5, 1) too.", "Holes, whose edge lies at the zone-boundary point k = (0.5, 0, 0.5): 120 mₑ in the ab plane and 1900 along c, with a harmonic mean of 180. Their band comes within 0.02 eV of that edge at the zone-boundary point k = (0, 0.5, 1), where the gap counts as direct. Their density-of-states mass, that of one band with both spins which would hold as many carriers as all their valleys do, is 29.0 mₑ. At the edge's own wavevector, the next band of its spin lies 0.02 eV lower. Among the states within 0.1 eV of the edge, that vertical distance falls to zero. The other spin's edge lies about 1.95 eV lower.", "The remaining notes are on the crystal's structure and ground state.", "The magnetic order is undecided, since the lowest states are too close to rank with confidence."], "on_the_method": {"known_error": "We have no test on magnets or on bands as narrow as its holes', whose masses depend strongly on the functional and the U, and whose real carriers often hop as small polarons."}}, "run_times": {"this_property": ["r²SCAN+U single point with band energies, 5 runs (12 atoms, 196 k-points, spin-polarised): from 29 s (bands at 35 k-points) to 1.8 min (bands at 320 k-points) on 16 vCPUs (Intel Xeon), summing to 5.8 min.", "BoltzTraP2, band interpolation and Boltzmann transport (12 atoms, 9 bands, 507 irreducible k-points): 5 s on 4 vCPUs (AMD EPYC).", "Together these used 92 vCPU-minutes."]}}